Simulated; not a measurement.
{"formula": "KTl2F7", "space_group": "Cmmm", "property": "effective masses", "method": {"name": "r²SCAN without spin–orbit coupling or phonons, as the bare bands' conductivity masses, averaged over each edge's carriers at 300 K", "program": "The DFT code and BoltzTraP2 26.3.1", "known_error": "We have no test on bands as narrow as its holes', whose masses depend strongly on the functional, and whose real carriers often hop as small polarons, while in our tests the electrons' masses of 12 semiconductors were 8% off HSE06's."}, "notes": ["A carrier's mass is the harmonic mean over directions.", "The distance to the next band is the least at one k-point, among the states within 0.1 eV of the edge.", "Spin–orbit coupling on its heavy atoms can change the masses markedly.", "Coordinates of k are in the reciprocal axes of the conventional cell.", "The remaining notes are on the crystal's structure and ground state.", "The gap of a halide in r²SCAN is typically 25 to 35% too narrow, by our tests."], "values": {"electron_mass_mₑ": 0.45, "electron_masses_by_direction_mₑ": {"along a": 0.39, "along b": 0.48, "along c": 0.5}, "electron_density_of_states_mass_mₑ": 0.45, "effective_density_of_conduction_states_at_300_K_per_cm3": 7.5e+18, "conduction_bottom_at": "Γ", "distance_to_the_next_conduction_band_eV": 2.53, "hole_mass_mₑ": 7.3, "hole_masses_by_direction_mₑ": {"along a": 3.7, "along b": 14, "along c": 16}, "hole_density_of_states_mass_mₑ": 20, "effective_density_of_valence_states_at_300_K_per_cm3": 2.3e+21, "valence_top_at": "zone-boundary point k = (0.5, 0.5, 0.5)", "distance_to_the_next_valence_band_eV": 0.01}, "structure": {"cell": {"a": 6.886, "b": 11.103, "c": 4.312}, "sites": [["K", "2a", 0, 0, 0], ["Tl", "4j", 0, 0.3044, 0.5], ["F", "2c", 0.5, 0, 0.5], ["F", "4i", 0, 0.2791, 0], ["F", "8q", 0.1893, 0.1393, 0.5]], "relaxed_in": "r²SCAN", "starting_structure": "a calculated one from the Alexandria database"}, "ground_state": {"method": "r²SCAN", "program": "dft", "energy_above_hull_meV_per_atom": 26, "magnetic_order": "none"}, "notes_on_the_results": {"notes": ["The remaining notes are on the crystal's structure and ground state.", "The crystal lies 26 meV per atom above another structure of this formula, one built by analogy with a form of KTb₂F₇, in space group C2/m."]}, "run_times": {"this_property": ["r²SCAN single point with band energies, 3 runs (10 atoms, 60 k-points): from 8 s (bands at 1 k-point) to 23 s (bands at 44 k-points) on 4 vCPUs (Intel Xeon), summing to 44 s.", "r²SCAN single point with band energies, 4 runs (10 atoms, 60 k-points): from 4 s (bands at 262 k-points) to 14 s (bands at 320 k-points) on 16 vCPUs, summing to 38 s.", "BoltzTraP2, band interpolation and Boltzmann transport (10 atoms, 6 bands, 618 irreducible k-points): 34 s on 4 vCPUs (AMD EPYC).", "Together these used 15 vCPU-minutes."]}}